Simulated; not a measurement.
{"formula": "Ti4C3", "space_group": "C2/m", "property": "optical response and colour of a metal", "method": {"name": "r²SCAN", "program": "dft", "known_error": "In our tests on 21 metals, its reflectance near 633 nm missed the measured one by 4 percentage points in the median, but by 19 to 28 in copper, TiN and AuAl₂, and in an earlier test by 38 in VN."}, "notes": ["The spectrum is that of independent particles, without local fields or spin–orbit coupling. The free electrons' damping isn't calculated, but taken as 0.1 eV. The transitions between bands are smeared by 0.1 eV, and their lifetimes, which would smooth peaks and dips, are left out.", "A reflectance is a flat surface's at normal incidence, and the colour is that of its mirror reflection in daylight. They and ε are means over polarisations. The film is free-standing and has that mean ε, and the sunlight is AM1.5G. The sphere is far smaller than the wavelength, and a value for a range is a mean over photon energy.", "The lowest plasmon is taken as the first energy at which ε₁ rises through zero with an ε₂ under 2, or under 5 if that zero is sharp. The strongest peak of energy loss can lie far higher. Over 8 eV ε₁ often grazes zero, so the plasmon can be many eV wide, and another zero could have counted. Its energy hasn't been tested against measurement."], "structure": {"cell": {"a": 11.187, "b": 3.093, "c": 5.251, "beta": 117.33}, "sites": [["Ti", "4i", 0.1315, 0, 0.4591], ["Ti", "4i", 0.3713, 0, 0.0248], ["C", "2a", 0, 0, 0], ["C", "4i", 0.2628, 0, 0.2671]], "relaxed_in": "r²SCAN", "starting_structure": "a calculated one from the Alexandria database"}, "values": {"unscreened_plasma_energy_of_free_electrons_eV": 3.19, "least_unscreened_plasma_energy_over_polarisations_eV": 2.79, "polarisation_of_plasmon_and_onset": "in the direction in which the crystal conducts best", "lowest_plasmon_eV": 12.46, "interband_onset_eV": null, "reflectance_percent": {"450 nm": 43, "550 nm": 44, "633 nm": 45, "650 nm": 46}, "permittivity_at_633_nm": {"ε1": 5.3, "ε2": 15}, "interband_ε2": {"0.5 eV": 42, "0.75 eV": 28, "1 eV": 28, "1.25 eV": 22, "1.5 eV": 18, "2 eV": 15, "3 eV": 13, "5 eV": 12}, "colour_CIELAB": {"L*": 72, "a*": 0, "b*": 1, "C*": 1}, "sunlight_absorbed_by_an_opaque_piece_percent": 50, "daylight_through_a_10_nm_film_percent": 29, "width_of_hyperbolic_range_eV": 0.0, "absorption_of_a_small_sphere_in_water_um2_per_um3": {"400 to 700 nm": 14, "700 to 1350 nm": 5.8}, "mean_interband_ε2_from_800_to_2500_nm": 26}, "ground_state": {"method": "r²SCAN", "program": "dft", "energy_above_hull_meV_per_atom": 116, "magnetic_order": "none"}, "notes_on_the_results": {"notes": ["The free electrons' plasma energy is 3.19 eV (3.6 at 7° from a, 3.1 along b and 2.8 nearly perpendicular to the ab plane). The plasmon is given for light polarised in the direction in which the crystal conducts best. That polarisation's ε₁ first rises through zero at 0.71 eV, but with an ε₂ of 41 that is too damped to count as a plasmon. The lowest zero that is sharp, or has little loss, is the plasmon at 12.46 eV.", "For light polarised in the direction in which the crystal conducts best, the ε₂ of the transitions between bands is already over 1 at 0.3 eV, the lowest energy that is looked at, so no onset is given. A clear window, in which it stays under 1 just above the plasmon, is looked for only where the plasmon lies under 5 eV.", "At 633 nm, depending on the polarisation, the reflectance runs from 43 to 47%, a contrast of 4 points.", "The absorption of a small sphere of it in water has no strong, clear peak between 0.5 and 5 eV, but rises to 37 μm² per μm³ by 5 eV. The sphere's plasmon needs ε₁ near −3.5 and a small ε₂.", "From 1.11 eV to 1.90 eV, ε₁ is negative for one polarisation and positive for another, and that is the widest of several such stretches. But to count as hyperbolic it has to be larger in size than ε₂ in both, and no such range is 0.05 eV wide. Within that stretch it comes nearest at 1.64 eV, where ε is −6.3 + 19i at 7° from a and 9.7 + 16i along b."]}, "run_times": {"this_property": ["r²SCAN single point with independent-particle optics (7 atoms, 768 k-points, 47 empty bands): 53 min on 4 vCPUs (AMD EPYC)."]}}